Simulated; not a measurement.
{"formula": "Fe6Ni5Rh", "space_group": "Cmmm", "property": "magnetic moments under pressure", "method": {"name": "r²SCAN, from cells of slightly less and more volume with the shape and atoms relaxed, at 0 K", "program": "dft", "known_error": "In our tests of r²SCAN on three strongly magnetic metals, the net moment's fall with pressure was within 12% of the measured one in two of them, but three times too small in YFe₂, and in 29 crystals whose d ln m/d ln V was 1 or more, another meta-GGA found no magnetic order in half, and typically differed by a factor of two in the rest."}, "notes": ["The remaining notes are on the crystal's structure and ground state.", "r²SCAN puts the magnetic metals Cr, Fe and Co too low in energy beside many of their compounds, so one that has been made can seem unstable, most of all where that element is among its competing phases.", "r²SCAN can give a metal moments that are too large, or that the real one lacks, and can choose the wrong order."], "values": {"log_moment_slope_with_log_volume": 0.56, "hydrostatic_bulk_modulus_GPa": 194}, "structure": {"cell": {"a": 3.611, "b": 10.838, "c": 7.071}, "sites": [["Fe", "4k", 0, 0, 0.243], ["Fe", "8n", 0, 0.3309, 0.2465], ["Ni", "2b", 0.5, 0, 0], ["Ni", "4i", 0, 0.1667, 0], ["Ni", "4j", 0, 0.1708, 0.5], ["Rh", "2c", 0.5, 0, 0.5]], "relaxed_in": "r²SCAN", "starting_structure": "a calculated one from the Alexandria database"}, "ground_state": {"method": "r²SCAN", "program": "dft", "energy_above_hull_meV_per_atom": 35, "magnetic_order": "ferromagnetic"}, "notes_on_the_results": {"notes": ["With 2% less and more volume (steps of 0.02 in ln V), and the shape and atoms relaxed, in the same magnetic order, the pressure changes by +4.09 and −3.67 GPa, which is a bulk modulus of 194 GPa. Each 1% of volume changes a by 0.36%, b by 0.40% and c by 0.24%.", "The integral of the spin density's size, which is 2.04 μB per atom, changes by −1.10% when squeezed and by +1.14% when stretched, so d ln m/d ln V is 0.56. The net moment changes by −0.198 and +0.217 μB per formula unit."]}, "run_times": {"this_property": ["r²SCAN relaxation in a fixed cell, 8 runs (12 atoms, 750 k-points, spin-polarised): from 22 s (1 step) to 96 s (3 steps) on 16 vCPUs (Intel Xeon), summing to 6.1 min."]}}